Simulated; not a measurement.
{"formula": "LaY6Se8", "space_group": "Fm-3m", "property": "orbital make-up of the electronic states", "method": {"name": "r²SCAN+rVV10, with Löwdin's projections of the states", "program": "our DFT code", "known_error": "In our tests on 61 crystals, our DFT code and VASP agreed within 0.05 eV on a centre and 1 point on a share nine times in ten, but another choice of orbitals often changes a share by 10 to 60% of itself, and typically moves a centre by 0.1 eV, or by 0.3 for an early metal's d and 0.7 for a metal's p."}, "notes": ["Our DFT code projects the states on free atoms' orbitals, made orthogonal by Löwdin's method, and our own script averages over energy, so counts and shares are approximate.", "A shell's centre is the mean energy of the middle 80% of its filled states, over all its element's atoms, and its marks are the means around their 10% and 90% points. Its count includes its share of the bonds, so a formally empty shell has one too.", "Energies are from the Fermi level, and states are counted down to −12 eV, or −17 for La 5d, Y 4d and Se 4p. A shell may have gaps between its marks, so its centre is a mean and needn't be a level. Weight in a distant band can pull a mark far out, and the centre too.", "Densities of states are of both spins, and are converged to about 5%, except beside narrow peaks and in dips. Those at the Fermi level are averaged over about 0.1 eV, so beside a steep edge they take in its tail.", "The rest of the states lies in shells that aren't named, such as most elements' outer s, or in no orbital, as between the atoms. Most metals' empty p shells aren't projected on, so their neighbours' counts and shares take in part of that weight.", "The d shells of La and Y are wide enough to take in part of the neighbours' states, so their weight in the filled states and at the Fermi level can be too high.", "The f shell of La is empty in the free atom, so its count is mixed in from other states, and its weight in the filled states and at the Fermi level depends much on the projection.", "These states are calculated without spin–orbit coupling, which would split Se 4p."], "structure": {"cell": {"a": 11.492}, "sites": [["La", "4a", 0, 0, 0], ["Y", "24d", 0, 0.25, 0.25], ["Se", "8c", 0.25, 0.25, 0.25], ["Se", "24e", 0.2616, 0, 0]], "relaxed_in": "r²SCAN+rVV10", "starting_structure": "a calculated one from the Alexandria database"}, "values": {"filled_shells": {"La 5d": {"electrons_per_atom": 2.1, "centre_eV": null, "lower_mark_eV": null, "upper_mark_eV": -0.3}, "La 4f": {"electrons_per_atom": 0.2, "centre_eV": -2.98, "lower_mark_eV": -5.0, "upper_mark_eV": -0.3}, "Y 4d": {"electrons_per_atom": 2.1, "centre_eV": null, "lower_mark_eV": null, "upper_mark_eV": -0.4}, "Se 4p": {"electrons_per_atom": 4.6, "centre_eV": -4.65, "lower_mark_eV": -6.0, "upper_mark_eV": -3.3}}, "states_at_the_fermi_level_per_eV_per_atom": 0.34, "mean_states_per_eV_per_atom_in_ranges_from_the_fermi_level": {"−1.5 to 0 eV": 0.22, "−0.3 to 0 eV": 0.35, "0 to 0.3 eV": 0.42, "0 to 1.5 eV": 0.71}, "shares_at_the_fermi_level_percent": {"Y 4d": 68, "La 5d": 15, "Se 4p": 11, "La 4f": 2, "the rest": 6}, "states_at_the_fermi_level_per_eV_per_atom_of_its_element": {"La 5d": 0.73, "La 4f": 0.076, "Y 4d": 0.57, "Se 4p": 0.067}}, "ground_state": {"method": "r²SCAN+rVV10", "program": "our DFT code", "energy_above_hull_meV_per_atom": 38, "magnetic_order": "none"}, "notes_on_the_results": {"notes": ["Part of La 5d lies far down, among the s bands, which pull its lower mark down to −11.3 eV, and can pull its centre too, which comes out at −4.02 eV, so neither is given as a value.", "Part of Y 4d lies far down, among the s bands, which pull its lower mark down to −10.8 eV, and can pull its centre too, which comes out at −3.95 eV, so neither is given as a value.", "Within 1.5 eV of the Fermi level the density of states, per eV and atom and averaged over about 0.1 eV, is highest (1.20) at +1.40 eV. Within 1.5 eV of the Fermi level it is lowest (0.063) at the lower end of that range."]}, "run_times": {"this_property": ["Our DFT code, r²SCAN+rVV10 single point with density of states (15 atoms, 6×6×6 k-mesh, 10×10×10 k-mesh for the density of states): 36 s on 16 vCPUs (Intel Xeon)."]}}